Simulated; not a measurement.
{"material": "AlN with Mg on 8.33% of the cation sites and O on 8.33% of the anion sites, stress-free", "series": ["AlN with n Mg on cation sites and n O on anion sites, in a cell of 48 formula units, stress-free: the number n changes", "Wurtzites with 4 Mg on cation sites and 4 O on anion sites, in a cell of 48 formula units, stress-free: the host changes", "AlN with 4 X on cation sites and 4 O on anion sites, in a cell of 48 formula units, stress-free: the element X changes"], "method": "Plane-wave PAW DFT in our DFT code, with static nuclei, in a neutral periodic cell of 48 formula units, Al44Mg4N44O4. Structures were searched with the learned potential PET-MAD, which also proposed the steps, and relaxed on r²SCAN+rVV10's forces at the k-point (¼, ¼, ¼). Values in r²SCAN, PBEsol and LDA are each relaxed again in that functional, on its own lattice, and HSE06's are single points on the r²SCAN+rVV10 structures. Energies, gaps and charges are taken on four k-points that include Γ, after a search for lower electronic states, which also tries spin in the main method, and in the others if the gap is narrow. A gap is between the last filled and the first empty level there, a defect's included. The smooth cutoff is centred at 570 eV, or 510 eV in HSE06. The cell's size and c/a are free, and it keeps its hexagonal shape. The cations are in one fixed quasi-random arrangement. Coordinations are Hoppe's effective ones, with their weighted bond lengths. The dopants' and vacancies' sites aren't searched again in the reversed state, so it can differ in energy. Uniform reversal is a climbing elastic band on which the columns of atoms along c are held in step. The atoms are otherwise free. A barrier is its top over the starting state. That top wasn't tested for a second unstable direction, so a lower way may lie beside it. The polarisation is half the charge that a reversal moves along c, by Berry phases. Those phases, and the images' and the reversed state's energies, are at (¼, ¼, ¼). The steepest slope is the field along c at which the band's own path would run downhill throughout. Nothing is relaxed in a field, so it only estimates the intrinsic coercive field. Real films switch by nuclei and moving walls, at lower fields. The free path holds no atoms, and its barrier depends on the cell's size. It was searched with PET-MAD, on which its way between the saddles rests. The other methods have only the saddle that is highest in the main one.", "known_errors": ["The checks against measurements give mean differences, for r²SCAN+rVV10 unless another method is named. Our marks were set beforehand. A value's is in brackets, and changes between compositions or stresses have to be within 50% of their size, with 80% going the right way.", "The polarisation, against the remanent one of AlScN, AlBN, AlYN, AlGdN, GaScN and ZnMgO films: 7% off on 15 values (mark 10%); the changes are 37% off; 6 of 6 go the right way. This met our marks.", "The steepest slope of a uniform reversal's energy against its polarisation, in stress-free cells, against alloy films' coercive fields: 4.0 times as large on 9 values (mark 50%). This missed our marks. In clamped AlScN it's 6 times. Films switch by nuclei and moving walls.", "That slope's relative changes, against those of coercive fields: the changes are 39% off; 12 of 14 go the right way. This met our marks.", "Barriers have no measured values. Other dopants weren't checked, nor the effects of vacancies.", "VASP's r²SCAN+rVV10 differs by 1% on 6 barriers (of 228 meV per formula unit on average).", "In undoped crystals, on 24 barriers (of 409 meV per formula unit on average), the differences from the RPA are 3% for r²SCAN+rVV10, 4% for r²SCAN, 8% for PBEsol, 4% for LDA and 2% for HSE06.", "The free path is searched twice, the second time harder, and the lower sound one is kept. ", "Our DFT code warns that the Berry phases' mesh is coarse, but 2×2×4 k-points changed 7 polarisations by 0.2% at most.", "Another quasi-random arrangement of the dopants changed 12 uniform barriers by 4% on average, and 19 meV per formula unit at most."], "starting_state": {"r²SCAN+rVV10": {"a_A": 3.119, "c_A": 4.981, "c_over_a": 1.597, "mean_u": 0.3828, "least_and_most_buckling_of_a_column_A": [0.5, 0.63], "volume_per_cation_site_A3": 20.98, "by_element": {"Al": {"coordination": 4.0, "bond_A": 1.885, "bader_charge_e": 2.5}, "Mg": {"coordination": 4.0, "bond_A": 2.023, "bader_charge_e": 1.7}, "N": {"coordination": 4.0, "bond_A": 1.889, "bader_charge_e": -2.5}, "O": {"coordination": 3.8, "bond_A": 1.924, "bader_charge_e": -1.78}}}, "gap_eV": {"r²SCAN+rVV10": 4.36, "HSE06": 5.12}}, "uniform_reversal": {"by the layered hexagonal structure": {"motion": "Each buckled layer flattens, and buckles the other way.", "barrier_meV_per_formula_unit": {"r²SCAN+rVV10": 185.5, "r²SCAN": 194.2, "PBEsol": 157.7, "LDA": 155.0, "HSE06": 184.6}, "polarisation_uC_per_cm2": {"r²SCAN+rVV10": 128.7, "r²SCAN": 128.5, "PBEsol": 127.5, "LDA": 129.6}, "steepest_slope_as_a_field_there_and_back_MV_per_cm": {"r²SCAN+rVV10": [27.0, 27.1], "r²SCAN": [27.7, 27.8], "PBEsol": [23.4, 23.5], "LDA": [23.7, 23.7]}, "reversed_state's_energy_meV_per_formula_unit": {"r²SCAN+rVV10": 0.7, "r²SCAN": 0.7, "PBEsol": 0.7, "LDA": 0.7}, "r²SCAN+rVV10": {"anions'_mean_travel_against_the_cations_A": 1.167, "effective_charge_of_an_anion_over_that_travel_e": -2.89, "images": {"charge_switched_uC_per_cm2": [0.0, 8.2, 20.4, 38.1, 62.8, 94.7, 130.0, 162.9, 194.9, 219.5, 237.2, 249.3, 257.4], "energy_meV_per_formula_unit": [0.0, 15.4, 57.2, 114.7, 165.6, 185.0, 179.3, 185.6, 166.4, 115.4, 57.7, 15.9, 0.7], "largest_force_left_eV_per_A": 0.07}}, "top": {"r²SCAN+rVV10": {"a_A": 3.276, "c_A": 4.262, "c_over_a": 1.301, "mean_u": 0.5294, "least_and_most_buckling_of_a_column_A": [-0.14, -0.1], "volume_per_cation_site_A3": 19.81, "by_element": {"Al": {"coordination": 4.3, "bond_A": 1.923, "bader_charge_e": 2.52}, "Mg": {"coordination": 4.6, "bond_A": 2.041, "bader_charge_e": 1.72}, "N": {"coordination": 4.4, "bond_A": 1.929, "bader_charge_e": -2.52}, "O": {"coordination": 3.9, "bond_A": 1.933, "bader_charge_e": -1.79}}}, "gap_eV": {"r²SCAN+rVV10": 3.7, "HSE06": 4.44}}}}, "lowest_free_path_found": {"search": "PET-MAD relaxed 10 paths, towards 1 reversed state. The one that was kept, by its r²SCAN+rVV10 top, began as the route by the layered hexagonal structure, taken by single columns. It has 22 high summits in PET-MAD, of which r²SCAN+rVV10 refined 1.", "barrier_meV_per_formula_unit": {"r²SCAN+rVV10": 80.8, "r²SCAN": 77.5, "PBEsol": 78.7, "LDA": 81.8, "HSE06": 77.8}, "r²SCAN+rVV10": {"barrier_eV_per_cell": 3.88, "barrier_over_the_lowest_uniform_one": 0.44, "columns_at_the_top": {"under a fifth of the way": 8, "on their way": 1, "over four fifths of the way": 15}}, "top": {"r²SCAN+rVV10": {"a_A": 3.129, "c_A": 5.042, "c_over_a": 1.611, "mean_u": 0.5354, "least_and_most_buckling_of_a_column_A": [-0.66, 0.65], "volume_per_cation_site_A3": 21.38, "by_element": {"Al": {"coordination": 3.9, "bond_A": 1.88, "bader_charge_e": 2.5}, "Mg": {"coordination": 4.0, "bond_A": 2.023, "bader_charge_e": 1.7}, "N": {"coordination": 3.9, "bond_A": 1.885, "bader_charge_e": -2.5}, "O": {"coordination": 3.8, "bond_A": 1.917, "bader_charge_e": -1.78}}}, "gap_eV": {"r²SCAN+rVV10": 4.11, "HSE06": 4.85}}}, "changes": {"from": "AlN, stress-free", "the barrier to uniform reversal by the layered hexagonal structure, in meV per formula unit": {"r²SCAN+rVV10": -40.7, "r²SCAN": -40.6, "PBEsol": -36.8, "LDA": -39.1, "HSE06": -39.0, "methods_agree_on_the_sign": "yes"}, "the barrier on the lowest free path found, in meV per formula unit": {"r²SCAN+rVV10": -14.2, "r²SCAN": -13.9, "PBEsol": -13.8, "LDA": -14.2, "HSE06": -14.2, "methods_agree_on_the_sign": "yes"}, "the polarisation that reverses by the layered hexagonal structure, in μC/cm²": {"r²SCAN+rVV10": -6.3, "r²SCAN": -6.2, "PBEsol": -6.3, "LDA": -6.4, "methods_agree_on_the_sign": "yes"}}, "r²SCAN+rVV10_structure_at_the_top_by_the_layered_hexagonal_structure": {"cell_A": [[9.829, 0.0, 0.0], [0.0, 11.35, 0.0], [0.0, 0.0, 8.525]], "fractional_positions": {"Al": "0.9975 0.0021 0.9585; 0.1694 0.2499 0.9665; 0.0016 0.1664 0.2121; 0.1663 0.4175 0.2132; 0.9971 0.0008 0.4681; 0.1648 0.2526 0.4605; 0.0015 0.1685 0.7147; 0.1611 0.4160 0.7136; 0.9993 0.5000 0.9653; 0.1663 0.7474 0.9610; 0.0006 0.6678 0.2122; 0.1658 0.9173 0.1972; 0.9988 0.4995 0.4618; 0.1625 0.7486 0.4657; 0.9963 0.6663 0.7146; 0.1655 0.9162 0.7307; 0.3369 0.0008 0.9643; 0.4993 0.2466 0.9532; 0.3337 0.1669 0.2205; 0.5025 0.4122 0.2015; 0.5018 0.2473 0.4717; 0.3313 0.1647 0.7053; 0.3331 0.5019 0.9749; 0.5010 0.7512 0.9489; 0.3310 0.6684 0.2196; 0.4980 0.9194 0.2218; 0.5028 0.7510 0.4782; 0.3302 0.6708 0.7066; 0.5012 0.9200 0.7037; 0.6659 0.9995 0.9674; 0.8330 0.2498 0.9644; 0.6664 0.1681 0.2139; 0.8321 0.4146 0.2138; 0.6708 0.9997 0.4591; 0.8356 0.2490 0.4622; 0.6689 0.1638 0.7125; 0.8353 0.4163 0.7131; 0.6681 0.5012 0.9580; 0.8322 0.7508 0.9706; 0.8371 0.9187 0.2117; 0.6708 0.4989 0.4668; 0.8328 0.7508 0.4551; 0.6722 0.6673 0.7121; 0.8327 0.9159 0.7148", "Mg": "0.3291 0.9985 0.4637; 0.5005 0.4161 0.7253; 0.3352 0.4983 0.4556; 0.6645 0.6645 0.2152", "N": "0.0049 0.0002 0.2325; 0.1656 0.2519 0.2242; 0.0018 0.1658 0.4792; 0.1591 0.4147 0.4825; 0.0006 0.0008 0.7243; 0.1680 0.2504 0.7325; 0.0007 0.1662 0.9773; 0.1678 0.4181 0.9748; 0.0001 0.5008 0.2259; 0.1668 0.7536 0.2312; 0.9980 0.6660 0.4784; 0.9995 0.5011 0.7310; 0.1647 0.7498 0.7256; 0.0013 0.6667 0.9781; 0.1642 0.9155 0.9693; 0.3284 0.9979 0.2219; 0.5004 0.2500 0.2352; 0.3303 0.1759 0.4745; 0.3322 0.9975 0.7316; 0.5000 0.2387 0.7210; 0.3349 0.1663 0.9820; 0.4990 0.4153 0.9719; 0.3367 0.5004 0.2177; 0.3333 0.6756 0.4772; 0.5105 0.9136 0.4714; 0.4988 0.7511 0.7209; 0.3355 0.6696 0.9797; 0.5008 0.9134 0.9850; 0.6684 0.0002 0.2252; 0.8357 0.2478 0.2270; 0.6705 0.1652 0.4771; 0.8357 0.4144 0.4777; 0.6671 0.9984 0.7310; 0.8342 0.2494 0.7292; 0.6660 0.1668 0.9789; 0.8333 0.4163 0.9788; 0.6644 0.4881 0.2341; 0.8418 0.7557 0.2243; 0.6667 0.6669 0.4806; 0.8347 0.9166 0.4788; 0.6764 0.5042 0.7229; 0.8350 0.7521 0.7320; 0.6629 0.6680 0.9722; 0.8348 0.9191 0.9775", "O": "0.1527 0.9102 0.4882; 0.5090 0.4122 0.4814; 0.4881 0.7551 0.2356; 0.3220 0.5086 0.7374"}}, "run_times": ["one route's r²SCAN+rVV10 relaxations and elastic bands in our DFT code, with starts and steps from PET-MAD (96 atoms): 984 s on 8 vCPUs (Intel Xeon).", "a search for paths with PET-MAD, and its r²SCAN+rVV10 saddles in our DFT code, 2 runs (96 atoms): 2,253 to 5,866 s each on 16 vCPUs (AMD EPYC, Intel Xeon).", "r²SCAN+rVV10 single points in our DFT code, with a search for lower electronic states and Bader charges (96 atoms): 513 s on 8 vCPUs (Intel Xeon).", "the phases, bands and saddle relaxed again in r²SCAN, in our DFT code, with steps from PET-MAD (96 atoms): 289 s on 8 vCPUs (Intel Xeon).", "r²SCAN single points in our DFT code, with a search for lower electronic states (96 atoms): 310 s on 8 vCPUs (Intel Xeon).", "the phases, bands and saddle relaxed again in PBEsol, in our DFT code, with steps from PET-MAD (96 atoms): 384 s on 8 vCPUs (Intel Xeon).", "PBEsol single points in our DFT code, with a search for lower electronic states (96 atoms): 64 s on 8 vCPUs (Intel Xeon).", "the phases, bands and saddle relaxed again in LDA, in our DFT code, with steps from PET-MAD (96 atoms): 618 s on 8 vCPUs (Intel Xeon).", "LDA single points in our DFT code, with a search for lower electronic states (96 atoms): 61 s on 8 vCPUs (Intel Xeon).", "HSE06 single points in our DFT code, with a search for lower electronic states (96 atoms): 919 s on 16 vCPUs (Intel Xeon).", "r²SCAN+rVV10 single points in our DFT code, with a search for lower electronic states and Berry phases (96 atoms): 141 s on 8 vCPUs (AMD EPYC).", "r²SCAN single points in our DFT code, with a search for lower electronic states and Berry phases (96 atoms): 429 s on 8 vCPUs (Intel Xeon).", "PBEsol single points in our DFT code, with a search for lower electronic states and Berry phases (96 atoms): 87 s on 8 vCPUs (Intel Xeon).", "LDA single points in our DFT code, with a search for lower electronic states and Berry phases (96 atoms): 98 s on 8 vCPUs (Intel Xeon)."]}